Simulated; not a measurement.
{"material": "amorphous Al₅₈Si₄₂ oxynitride with 18% N", "nominal_atomic_percent": {"Al": 22.58, "N": 10.99, "O": 50.08, "Si": 16.35}, "how_its_cells_were_made": "The learned potential PET-MAD-S 1.6 cooled 6 melts of about 101 atoms (starting temperature 3500 to 4200 K) at 78 to 92 K/ps, with its pressure corrected to DFT's, to 45% of their starting temperature, and then to 300 K in a few ps. VASP, in r²SCAN+rVV10 without spin, then relaxed each glass's atoms and volume at 0 K. Springs kept the hot anions from pairing. So fast a quench leaves more disorder than a real glass has, and the composition may really crystallise or unmix.", "cell": "Number 1 of 6. One cell's values scatter about the glass's.", "atoms_in_the_cell": {"Al": 23, "N": 11, "O": 50, "Si": 16}, "structure": {"method": "A learned potential's quench, last relaxed in r²SCAN+rVV10 by our DFT code.", "cubic_cell_side_angstrom": 10.499, "positions_angstrom": {"Al": [[9.4, 0.92, 4.09], [1.09, 5.51, 3.46], [0.47, 9.7, 5.51], [8.11, 3.13, 1.02], [3.57, 6.97, 0.05], [1.74, 5.6, 6.71], [8.47, 2.16, 8.42], [3.07, 2.6, 7.32], [2.06, 4.32, 9.64], [6.83, 2.14, 6.08], [5.88, 2.93, 9.12], [1.97, 0.09, 3.39], [8.55, 7.5, 8.78], [4.57, 0.55, 9.28], [5.34, 6.62, 2.85], [8.69, 6.93, 2.91], [8.43, 5.79, 6.23], [6.64, 7.75, 0.64], [2.61, 7.48, 4.23], [6.7, 2.28, 3.16], [4.7, 9.16, 5.02], [7.08, 5.3, 8.77], [0.01, 1.99, 10.08]], "N": [[9.89, 7.99, 1.89], [7.19, 1.68, 1.58], [1.69, 4.19, 2.42], [9.09, 9.76, 5.31], [9.97, 3.09, 8.71], [1.73, 1.5, 2.17], [8.8, 5.74, 8.08], [2.75, 4.41, 7.93], [7.59, 9.43, 0.67], [3.96, 6.98, 8.73], [1.83, 7.55, 0.14]], "O": [[3.49, 0.58, 0.13], [8.31, 0.96, 7.15], [0.59, 0.38, 9.73], [9.41, 0.21, 2.48], [4.94, 7.43, 1.08], [4.38, 2.16, 8.48], [6.75, 5.75, 6.83], [7.11, 6.91, 9.65], [1.65, 8.77, 4.8], [8.18, 8.78, 7.67], [8.65, 1.28, 9.97], [3.3, 2.51, 5.6], [5.35, 4.68, 8.79], [7.04, 2.91, 7.74], [7.78, 3.84, 2.73], [7.83, 1.77, 4.52], [3.14, 5.17, 0.28], [7.29, 3.87, 10.08], [8.58, 4.31, 5.32], [0.65, 0.64, 4.54], [7.13, 6.68, 2.03], [0.11, 10.01, 7.27], [0.23, 4.77, 6.72], [1.83, 9.38, 2.17], [1.37, 7.01, 7.71], [10.1, 2.83, 3.63], [1.92, 5.96, 4.98], [7.9, 8.71, 3.2], [3.62, 0.09, 4.35], [4.22, 5.28, 2.64], [10.04, 7.92, 9.45], [6.41, 8.97, 5.28], [9.99, 2.91, 1.11], [8.55, 7.12, 4.96], [6.1, 6.0, 4.33], [3.87, 2.96, 1.22], [0.6, 5.37, 9.46], [4.32, 5.56, 6.35], [5.99, 3.59, 5.46], [2.36, 9.3, 8.4], [4.89, 9.51, 8.63], [5.48, 0.99, 5.91], [3.87, 8.48, 6.38], [1.97, 1.31, 7.66], [4.27, 7.88, 3.8], [9.77, 5.43, 3.28], [1.72, 6.96, 2.74], [6.19, 1.13, 9.74], [1.77, 2.7, 10.3], [5.04, 2.09, 3.52]], "Si": [[0.7, 2.82, 2.32], [4.15, 5.47, 7.98], [0.92, 7.13, 9.28], [8.82, 9.33, 1.92], [1.11, 8.07, 1.62], [1.34, 0.04, 8.38], [7.88, 8.65, 4.82], [7.35, 0.61, 0.33], [3.78, 8.53, 7.98], [8.97, 4.05, 3.82], [8.92, 10.0, 7.0], [10.1, 4.66, 8.22], [2.77, 1.79, 0.86], [3.28, 4.38, 1.78], [5.75, 5.17, 5.63], [4.35, 1.54, 4.86]]}}, "density": {"method": "The volume that VASP's r²SCAN+rVV10 gave after the learned potential's quench.", "known_error": "It was 4% from the measured density (root mean square) in 45 oxide glasses and dense films.", "g_per_cm3": 2.9}, "thermal_conductivity": {"method": "Calculated by the harmonic theory of Allen and Feldman, in r²SCAN+rVV10 without spin, by our plane-wave PAW DFT code. That relaxed the cell's atoms again at its volume, to 0.003 eV/Å, and found its force constants by perturbation theory, at 500 eV and Γ. They were interpolated to 4×4×4 wavevectors, with the long-ranged forces of the Born charges. A mode's diffusivity sums its couplings to the others by the heat flux, and we gave that sum's delta function a Gaussian's standard deviation of 1.6 meV, which is four spacings of the lower half of the modes. The modes have Bose–Einstein statistics, and the structure is frozen at every temperature. Anharmonicity, the long free paths of sound waves, any electrons' heat and a film's interfaces are left out.", "known_error": "It usually reads low, and it failed its check on films. For about 55 bulk oxide glasses at room temperature, it gave a median 0.8 of the measured value, and 0.65 to 1.1 for eight in ten. About a quarter of those were measured as diffusivities, which we multiplied by our own heat capacities. For 19 oxide and nitride films the median was 0.8 too, but that range was 0.5 to 1.6, and it predicted the changes between one laboratory's films no better than assuming none. In–Zn and In–Ga–Zn oxides read 0.45 to 0.75, and no oxide of Hf or Zr could be checked. Other temperatures are nearly unchecked, and the cold values can be much lower still, as Si₃N₄'s was at 100 K.", "at_300_k_w_per_m_k": 1.21, "along_x_y_and_z_at_300_k_w_per_m_k": [1.25, 1.18, 1.19], "by_temperature_w_per_m_k": {"100 K": 0.49, "150 K": 0.756, "200 K": 0.955, "250 K": 1.1, "300 K": 1.21, "400 K": 1.35, "500 K": 1.43, "600 K": 1.49}}, "dielectric_response": {"method": "Perturbation theory in r²SCAN+rVV10 by our DFT code, on a shifted 2×2×2 mesh, with the ions' part from the harmonic modes at Γ. One soft mode can dominate that part in a cell.", "known_error": "These weren't themselves checked against measurements. In 356 oxide cells both constants were a median 2% above those of a method in VASP, whose static constant erred by about 25% against measured oxides. That one was 1.6 to 1.8 times too high for five of nine films with much La or Zr, and only 0.4 to 0.6 of the four highest measured constants, those of Nb₂O₅, SrTa₂O₆, LaLuO₃ and a bismuth borate.", "electronic_dielectric_constant": 2.85, "static_dielectric_constant": 7.74, "mean_born_charges_e": {"Al": 2.78, "N": -2.1, "O": -1.82, "Si": 3.14}}, "run_times": ["r²SCAN+rVV10 relaxation, perturbation theory with a field and Allen–Feldman sums in our DFT code (100 atoms): 382 s on 16 vCPUs (AMD EPYC)."]}